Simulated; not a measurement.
{"formula": "Sc4NiRh2Ga", "space_group": "R-3m", "property": "relaxed structure and formation energy", "method": {"name": "r²SCAN", "program": "dft", "known_error": "On alloys and other crystals with few anions or none in our tests, it missed measured formation enthalpies by 0.05 eV per atom and volumes by 1.5% on average. Its competing phases and elements may have used any of our builds. Put on one zero, their energies agreed within 0.13 meV per atom in nine of ten, but about one magnetic run in fifty ended in another state."}, "notes": ["A learned potential took the relaxation's first steps, and DFT finished it. No distortion of lower symmetry was looked for, except any that an order of spins or orbitals brings, so the crystal may be unstable against one.", "The hull is built from a list of measured and predicted phases of these elements, in the same method. Most of those were relaxed by a learned potential and then loosely by DFT, which in a few left the potential's cell as it was.", "In our tests the cohesive energies of 22 transition metals missed by 0.4 eV per atom on average, and a compound carries its elements' errors in proportion.", "The states at the Fermi level are averaged over about 0.1 eV.", "A label such as Sc1 counts that element's sites, in the structure's order.", "The formation energy is relative to hcp Sc (ferromagnetic in r²SCAN, unlike the real metal; the moments lower that metal by about 40 meV per Sc atom), ferromagnetic fcc Ni, fcc Rh and α-Ga.", "Our list of phases has no other structure of this formula, so none was compared."], "structure": {"cell": {"a": 4.568, "c": 22.493}, "sites": [["Sc", "6c", 0, 0, 0.1209], ["Sc", "6c", 0, 0, 0.3718], ["Ni", "3a", 0, 0, 0], ["Rh", "6c", 0, 0, 0.2504], ["Ga", "3b", 0, 0, 0.5]], "relaxed_in": "r²SCAN", "before_relaxation": {"source": "a calculated one from the Alexandria database", "space_group": "R-3m", "cell": {"a": 4.598, "c": 22.674}, "sites": [["Sc", "6c", 0, 0, 0.1208], ["Sc", "6c", 0, 0, 0.3718], ["Ni", "3a", 0, 0, 0], ["Rh", "6c", 0, 0, 0.2502], ["Ga", "3b", 0, 0, 0.5]]}}, "values": {"formation_energy_eV_per_atom": -0.781, "energy_above_hull_meV_per_atom": 57, "cohesive_energy_eV_per_atom": 5.09, "band_gap_eV": 0.0, "states_at_fermi_level_per_eV_per_atom": 0.53, "unenhanced_sommerfeld_coefficient_mJ_per_K2_per_mol_of_atoms": 1.25, "density_g_per_cm3": 6.3, "volume_Å3_per_atom": 16.94, "magnetic_order": "none", "dimensions_of_bonding": 3, "is_polar": false, "nearest_neighbours_Å": {"Sc–Ni": 2.72, "Sc–Rh": 2.73, "Sc–Ga": 2.83}, "neighbours": {"Sc1": "1 Ni at 2.72 Å, 4 Rh (3 at 2.77 and 1 at 2.91 Å), 3 Ga at 2.83 Å and 6 Sc (3 at 3.22 and 3 at 3.35 Å)", "Sc2": "4 Rh (1 at 2.73 and 3 at 2.82 Å), 3 Ni at 2.78 Å, 1 Ga at 2.88 Å and 6 Sc (3 at 3.15 and 3 at 3.22 Å)", "Ni": "8 Sc (2 at 2.72 and 6 at 2.78 Å) and 6 Rh at 3.23 Å", "Rh": "8 Sc at 2.73 to 2.91 Å, 3 Ni at 3.23 Å and 3 Ga at 3.24 Å", "Ga": "8 Sc (6 at 2.83 and 2 at 2.88 Å) and 6 Rh at 3.24 Å"}, "lowest_mixture_of_other_formulas": [{"formula": "ScRh", "space_group": "Pm-3m", "share_of_atoms": 0.5, "formation_energy_eV_per_atom": -1.075, "structure_is_from": "the Materials Project"}, {"formula": "Sc3Ga2", "space_group": "I4/mcm", "share_of_atoms": 0.208, "formation_energy_eV_per_atom": -0.643, "structure_is_from": "the Materials Project"}, {"formula": "Sc2Ni2Ga", "space_group": "Immm", "share_of_atoms": 0.208, "formation_energy_eV_per_atom": -0.615, "structure_is_by_analogy": true}, {"formula": "ScNi", "space_group": "Pm-3m", "share_of_atoms": 0.083, "formation_energy_eV_per_atom": -0.466, "structure_is_from": "the Materials Project"}], "energy_above_that_mixture_meV_per_atom": 57}, "notes_on_the_results": {"notes": ["No lower state came from starting with parallel or opposed spins. The first, coarse run had moments, which died in the relaxation."]}, "run_times": {"relaxation_and_ground_state": ["The learned potential PET-OMat, first guess at the structure, which DFT may not use (8 atoms): 9 s on 4 vCPUs (AMD EPYC).", "r²SCAN single point, 7 runs: from 8 s (8 atoms, 64 k-points, spin-polarised) to 40 s (16 atoms, 128 k-points, spin-polarised, light settings) on 4 vCPUs (AMD EPYC), summing to 2.4 min.", "r²SCAN single point, 2 runs (16 atoms, 128 k-points, spin-polarised, light settings): 19 to 23 s each on 16 vCPUs (AMD EPYC).", "r²SCAN relaxation, 2 runs (8 atoms, 256 k-points, spin-polarised, 6 steps): 17 to 19 s each on 16 vCPUs (AMD EPYC).", "r²SCAN single point with band energies (8 atoms, 392 k-points, bands at 180 k-points): 10 s on 16 vCPUs (AMD EPYC).", "Together these used 34 vCPU-minutes."]}}